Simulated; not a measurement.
{"formula": "BaNb2O3(PO4)2", "space_group": "R-3c", "property": "Bader charges", "method": {"name": "r²SCAN, with Bader's analysis of the density", "program": "our DFT code", "known_error": "In our tests on over 100 crystals, our DFT code's and VASP's mean charges of an element differed by 0.01 e in the median, and by about 0.3 e at most, in perchlorates, where our DFT code's match a calculation with all the electrons."}, "notes": ["Sites are numbered by element in the order of the structure's list, and are given only where an element's atoms differ by 0.05 e or more.", "A Bader charge is not an oxidation state: in a salt it's usually smaller, and in an alloy it also counts how the atoms share the space.", "Our own script averages the atoms' charges, and gives any maximum of the density on a bond between two like atoms of a non-metal or metalloid to those atoms.", "The remaining notes are on the crystal's structure and ground state.", "In a wide-gap oxide of Ti, V, Nb, Ta, Mo or W, the gap in r²SCAN is typically 0 to 15% below the measured edge of absorption, by our tests."], "structure": {"cell": {"a": 5.089, "c": 59.069}, "sites": [["Ba", "6b", 0, 0, 0], ["Nb", "12c", 0, 0, 0.0656], ["P", "12c", 0, 0, 0.2009], ["O", "12c", 0, 0, 0.1754], ["O", "18e", 0.3856, 0, 0.25], ["O", "36f", 0.0138, 0.4339, 0.3765]], "relaxed_in": "r²SCAN", "starting_structure": "a calculated one from the Materials Cloud three-dimensional crystals database, as copied in the data set Massive Atomic Diversity"}, "values": {"mean_charges_e": {"Ba": 1.72, "Nb": 2.97, "P": 3.89, "O": -1.4}, "charges_of_unlike_sites_e": {"O1": -1.57, "O2": -1.11, "O3": -1.49}, "mean_basin_volumes_Å3": {"Ba": 24.6, "Nb": 8.9, "P": 2.8, "O": 15.6}}, "ground_state": {"method": "r²SCAN", "program": "our DFT code", "energy_above_hull_meV_per_atom": 0, "magnetic_order": "none"}, "run_times": {"this_property": ["Our DFT code, r²SCAN single point with Bader charges (32 atoms, 121 k-points): 16 s on 16 vCPUs (AMD EPYC)."]}}